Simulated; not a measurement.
{"formula": "Mn2Br3Cl", "space_group": "C2/m", "property": "one free layer's structure and bands, and the energy to peel it off the crystal", "method": {"name": "r²SCAN+U+rVV10 (U = 1.7 eV on Mn), with HSE06 for the gap that is marked so", "program": "dft", "known_error": "Layers with moments or a Hubbard U are all but untested against measurement, and in our tests of r²SCAN+rVV10 on others its exfoliation energies lay within the wide scatter of measurements for three crystals and 35% under the one measurement for a fourth, the gaps of 11 monolayers were on average a fifth narrower than tunnelling spectra give on a substrate (which itself narrows them), and the ionisation energies of three dichalcogenides were within 0.15 eV of the usual values on a substrate, so that with the narrow gaps their affinities came out 0.4 to 0.6 eV too large, while wide-gap BN's ionisation energy was 1.5 eV too small. Those tests were all without HSE06."}, "notes": ["The layer's gap and levels depend on the Hubbard U, and on the program: in our tests on three such layers, two programs' gaps differed by 0.03 to 0.5 eV.", "The layer's values leave out spin–orbit coupling.", "The free layer keeps the order of spins that it has within the crystal, though the crystal as a whole is antiferromagnetic, and no other was tried.", "The shortest contact between the crystal's layers is Br–Br.", "The layer was relaxed with about 14 Å of vacuum between its images, keeping its symmetry, and wasn't tested for distortions or unstable vibrations. Its cell is converged to about 0.3% by its stress, with any steps made between relaxations in fixed cells.", "The space group and the ground state are the bulk crystal's, as are the sizes of the errors in the later notes, though their warnings about the method hold for the layer too.", "The remaining notes are on the crystal's structure and ground state.", "In our tests on five chlorides and bromides, the gap in r²SCAN with a U was up to 1.5 eV too narrow.", "r²SCAN+U+rVV10 can choose the wrong magnetic order, or give one to a crystal that really has none."], "caution": "Some of these results are doubtful; see the notes after them.", "structure": {"free_layer": {"layer_group_in_its_standard_setting": "p2_1/m11", "cell": {"a": 3.822, "b": 13.191, "gamma": 90.0}, "columns": ["element", "x", "y", "height_Å", "moment_within_its_sphere_μB"], "atoms": [["Mn", 0.75, 0.3737, -0.079, 4.5], ["Mn", 0.25, 0.1258, -0.076, 4.51], ["Mn", 0.75, 0.8742, 0.076, 4.51], ["Mn", 0.25, 0.6263, 0.079, 4.5], ["Br", 0.25, 0.2922, -1.641, 0.07], ["Br", 0.75, 0.0353, -1.567, 0.07], ["Br", 0.75, 0.5475, -1.504, 0.07], ["Br", 0.25, 0.4525, 1.504, 0.07], ["Br", 0.25, 0.9647, 1.567, 0.07], ["Br", 0.75, 0.7077, 1.641, 0.07], ["Cl", 0.25, 0.7918, -1.243, 0.07], ["Cl", 0.75, 0.2082, 1.243, 0.07]], "relaxed_in": "r²SCAN+U+rVV10 (U = 1.7 eV on Mn)"}, "bulk_crystal": {"cell": {"a": 16.499, "b": 3.823, "c": 13.212, "beta": 131.25}, "sites": [["Mn", "4i", 0.2505, 0, 0.3742], ["Mn", "4i", 0.2483, 0, 0.8723], ["Br", "4i", 0.1271, 0, 0.9386], ["Br", "4i", 0.1263, 0, 0.4422], ["Br", "4i", 0.3737, 0, 0.8101], ["Cl", "4i", 0.3587, 0, 0.2979]], "relaxed_in": "r²SCAN+U+rVV10 (U = 1.7 eV on Mn)", "starting_structure": "a calculated one from the Alexandria database"}}, "values": {"exfoliation_energy_meV_per_Å2": 12.0, "exfoliation_energy_meV_per_atom": 50, "layer_band_gap_eV": 3.53, "layer_gap_is_direct": true, "layer_least_direct_gap_within_one_spin_eV": 4.33, "layer_valence_top_at": "Γ", "layer_conduction_bottom_at": "Γ", "layer_band_gap_hse06_eV": 4.15, "layer_ionisation_energy_eV": 6.87, "layer_electron_affinity_eV": 3.33, "layer_magnetic_order": "ferromagnetic", "layer_net_moment_μB_per_formula_unit": 10.0, "layer_thickness_between_outermost_nuclei_Å": 3.28, "layer_strain_when_freed_percent": {"least": -0.2, "greatest": 0.0}, "layer_spacing_in_the_crystal_Å": 6.2, "shortest_contact_between_layers_Å": 3.83}, "ground_state": {"method": "r²SCAN+U+rVV10", "program": "dft", "energy_above_hull_meV_per_atom": 4, "magnetic_order": "antiferromagnetic"}, "notes_on_the_results": {"notes": ["The edges of the layer's gap belong to opposite spins.", "Where the edges lie is less sure than the gap, since other valleys may come close.", "In HSE06, by the DFT code, at the same positions and without spin–orbit coupling, the layer's gap is 4.15 eV. The crystal's gap in HSE06 is 4.13 eV."]}, "run_times": {"this_property": ["r²SCAN+U+rVV10 single point, 7 runs (24 atoms, 36 k-points, spin-polarised): 18 to 63 s each on 16 vCPUs, summing to 3.2 min.", "r²SCAN+U+rVV10 single point, 2 runs (12 atoms, 12 k-points, spin-polarised, cell with vacuum): 33 to 42 s each on 4 vCPUs (Intel Xeon).", "r²SCAN+U+rVV10 relaxation in a fixed cell, 4 runs (12 atoms, 12 k-points, spin-polarised, cell with vacuum): from 13 s to 20 s (both of those: 4 steps) on 16 vCPUs, summing to 62 s.", "r²SCAN+U+rVV10 single point with band energies, 2 runs (12 atoms, 12 k-points, spin-polarised, cell with vacuum): 15 s (bands at 18 k-points) and 20 s (bands at 37 k-points) on 16 vCPUs (AMD EPYC).", "HSE06 single point with band energies (12 atoms, 10 k-points, bands at 2 k-points, spin-polarised, cell with vacuum): 31 s on 32 vCPUs (AMD EPYC).", "HSE06 single point with band energies (24 atoms, 15 k-points, bands at 4 k-points, spin-polarised): 1.7 min on 16 vCPUs (Intel Xeon).", "Together these used 2.1 vCPU-hours."]}}